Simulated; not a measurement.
{"formula": "Na2Hg(HF2)F4", "space_group": "Pnnm", "property": "refractive index and optical absorption", "method": {"name": "r²SCAN by independent particles, moved to HSE06's gap, without excitons, local fields, phonons or spin–orbit coupling", "program": "dft", "known_error": "We have no test on magnets, and in our tests on 54 other crystals with direct gaps over 1.2 eV, it missed the refractive index measured below the gap by 3% on average."}, "notes": ["In a magnet one shift for all transitions is crude, and those within an ion's own shell, which colour many such crystals, are missing. If p, d or f levels of Hg form a band edge, spin–orbit coupling mixes them, which can brighten a weak or forbidden transition, though not one that parity forbids, and can shrink the spread between polarisations.", "The onsets share the error of HSE06's gap. We have no test on such magnets, and in our tests on 44 magnetic insulators of 3d metals HSE06 missed the measured gap by 0.7 eV on average.", "Coordinates of k are in the reciprocal axes of the conventional cell.", "The remaining notes are on the crystal's structure and ground state.", "r²SCAN can choose the wrong magnetic order, or give one to a crystal that really has none."], "caution": "The crystal's structure or ground state is in some doubt; see the notes after the results.", "values": {"refractive_index_at_long_wavelengths": 1.57, "electronic_permittivity": 2.46, "refractive_index_at_589_nm": 1.61, "refractive_index_at_589_nm_by_polarisation": {"along a": 1.55, "along b": 1.55, "along c": 1.73}, "birefringence_at_long_wavelengths": 0.143, "birefringence_at_589_nm": 0.179, "abbe_number": null, "onset_of_direct_absorption_at_1_per_μm_eV": 3.46, "onset_above_band_gap_eV": 1.19, "onset_of_direct_absorption_at_10_per_μm_eV": 3.75, "direct_absorption_at_589_nm_per_μm": 0, "efficiency_of_an_ideal_solar_cell_0.5_μm_thick_by_direct_absorption_percent": 1.0}, "structure": {"cell": {"a": 4.48, "b": 6.035, "c": 9.816}, "sites": [["Na", "4e", 0, 0, 0.1815], ["Hg", "2c", 0, 0.5, 0], ["H", "2d", 0, 0.5, 0.5], ["F", "4g", 0.2881, 0.106, 0], ["F", "8h", 0.2204, 0.6619, 0.1533]], "relaxed_in": "r²SCAN", "starting_structure": "a calculated one from the Alexandria database"}, "ground_state": {"method": "r²SCAN", "program": "dft", "energy_above_hull_meV_per_atom": 40, "magnetic_order": "ferromagnetic", "kind_of_order_is_decided_in_this_method": false}, "notes_on_the_results": {"notes": ["Every transition is moved up by 1.39 eV, which makes the least direct gap 3.31 eV, as in HSE06. The band gap in HSE06 is 2.27 eV, and without a phonon or the flip of a spin nothing is absorbed between the two.", "The transition across r²SCAN's least direct gap, at the zone-boundary point k = (0.5, 0.5, 0.5), is forbidden or nearly so: its Kane energy 2|p|²/m is under 0.01 eV. The first transition at that point whose mean Kane energy is 1 eV or more lies 2.13 eV higher.", "Some polarisation reaches 1 per μm at 3.40 eV, and at 3.63 eV all of them do, a spread of 0.23 eV. By axis, it is first reached at 3.49 eV along a, 3.63 eV along b and 3.40 eV along c.", "Up to 10 eV, the mean ε₂, smoothed by 0.1 eV, has peaks of 1.1 at 4.1 eV, 1.7 at 4.6 eV and 6.2 at 5.3 eV.", "The mean index rises by 0.0398 from 656 to 486 nm, for an Abbe number of 15.4, which doesn't count, since with the flip of a spin the crystal could absorb some of that light across its band gap.", "Sunlight (AM1.5G) offers 9.5 mA/cm² above the band gap of 2.27 eV, of which a film 500 nm thick on a mirror, with no reflection at its front, absorbs 0.6 by direct transitions. With only the radiative loss of a perfect absorber with that gap, a film's efficiency would be 1.0%.", "The remaining notes are on the crystal's structure and ground state.", "The magnetic order is undecided, since the lowest states are too close to rank with confidence.", "The gap depends on the order: in r²SCAN and on the same k-points, another state, with opposed spins and no net moment, has a gap that is 0.07 eV wider.", "At its size, the gap in r²SCAN is typically 20 to 40% too narrow, by our tests, and can be under half the real one."]}, "run_times": {"this_property": ["HSE06 single point with band energies (20 atoms, 32 k-points, bands at 1 k-point, spin-polarised): 54 s on 16 vCPUs (Intel Xeon).", "r²SCAN single point with independent-particle optics (20 atoms, 144 k-points, 72-point k-mesh for the optics, 141 bands, k·p interpolation between the k-points, spin-polarised): 45 s on 16 vCPUs (Intel Xeon).", "r²SCAN single point with independent-particle optics (20 atoms, 144 k-points, 1 k-point for the optics, 29 empty bands, spin-polarised): 15 s on 16 vCPUs (AMD EPYC).", "Together these used 30 vCPU-minutes."]}}